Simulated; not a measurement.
{"formula": "Sr3La2UAs6", "space_group": "C2/m", "property": "spin–orbit splittings at the band edges", "method": {"name": "r²SCAN with spin–orbit coupling", "program": "dft", "known_error": "In our tests on 11 semiconductors with no atom heavier than tellurium, r²SCAN's split-off energies were typically 5% under the measured ones (in Carrier and Wei, arXiv:cond-mat/0403409), while its gaps are usually too narrow, and its spin splittings have had only one test against measurement (Sakano et al., arXiv:1205.3005)."}, "notes": ["The bands, and so the gap, were made self-consistent with spin–orbit coupling, with no atom moved.", "The crystal has an inversion, which with time reversal keeps every level twofold, so no band's spins are split.", "Coordinates of k are in the reciprocal axes of the conventional cell.", "The remaining notes are on the crystal's structure and ground state.", "With spin–orbit coupling a gap in r²SCAN+rVV10 is usually too narrow, so it needn't be nearer the real one than the gap without."], "caution": "The crystal's structure or ground state is in some doubt; see the notes after the results.", "values": {"r²SCAN_gap_without_the_coupling_eV": 0.64, "r²SCAN_gap_with_the_coupling_eV": 0.53, "valence_top_at": "zone-boundary point k = (0, 1, 0.5)", "conduction_bottom_at": "zone-boundary point k = (0, 0, 0.5)", "valence_spin_splitting_meV": 0, "valence_spin_splitting_coefficient_α_eV_Å": 0, "conduction_spin_splitting_meV": 0, "conduction_spin_splitting_coefficient_α_eV_Å": 0}, "structure": {"cell": {"a": 7.52, "b": 13.011, "c": 7.545, "beta": 109.52}, "sites": [["Sr", "2a", 0, 0, 0], ["Sr", "4g", 0, 0.3291, 0], ["La", "4h", 0, 0.166, 0.5], ["U", "2d", 0, 0.5, 0.5], ["As", "4i", 0.2686, 0, 0.7218], ["As", "8j", 0.2284, 0.3459, 0.7238]], "relaxed_in": "r²SCAN+rVV10", "starting_structure": "a calculated one from the Alexandria database"}, "ground_state": {"method": "r²SCAN+rVV10", "program": "dft", "energy_above_hull_meV_per_atom": 40, "magnetic_order": "none"}, "notes_on_the_results": {"notes": ["Without the coupling, neither edge is a threefold level that lies clear of the other bands, so no split-off energy is given.", "The remaining notes are on the crystal's structure and ground state.", "At its size, the gap in r²SCAN+rVV10 is typically 20 to 40% too narrow, by our tests, and can be under half the real one."]}, "run_times": {"this_property": ["r²SCAN single point, 2 runs (12 atoms): 13 s (3×3×3 k-mesh) and 38 s (5×5×5 k-mesh) on 4 vCPUs (Intel Xeon).", "r²SCAN single point with band energies (12 atoms, 4×4×4 k-mesh, bands at 96 k-points): 24 s on 16 vCPUs (Intel Xeon).", "r²SCAN single point with band energies (12 atoms, 4×4×4 k-mesh, bands at 23 k-points): 35 s on 4 vCPUs (Intel Xeon).", "r²SCAN+SOC single point with band energies (12 atoms, 36 k-points, with a search for the band edges over many further k-points): 31 s on 16 vCPUs (Intel Xeon).", "Together these used 20 vCPU-minutes."]}}